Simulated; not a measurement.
{"formula": "Ra2CaRuO6", "space_group": "Fm-3m", "property": "electric field gradients and quadrupole couplings", "method": {"name": "r²SCAN", "program": "dft", "known_error": "In our tests on 74 crystals, none a known magnet or with a U, 83 quadrupole couplings lay typically 10% from the measured ones, but small ones can be far off, and in four salts with nearly degenerate d orbitals Fe's Mössbauer splittings were mostly 1.6 to 3 times too large."}, "notes": ["The gradients are for atoms at rest. Vzz is the tensor's principal value of largest size. A coupling is the size of eQVzz/h, for the isotope's tabulated quadrupole moment Q (Stone, IAEA, INDC(NDS)-0833, 2021).", "We haven't compared a gradient at Ra with measurement, so the known error doesn't cover it.", "The gradients are those of the magnetic state, whose order, uneven filling of the orbitals or slight distortion can give a site a gradient or an asymmetry that the structure's symmetry forbids. Where it makes a site's atoms differ, the largest is given. An NQR line leaves out the hyperfine field of that order, which would split it.", "The values leave out spin–orbit coupling.", "The remaining notes are on the crystal's structure and ground state.", "Nearly all the compounds of Ra from which the hull is built are copies of like elements' compounds, so a missing competing phase is likelier than usual.", "Without a U, r²SCAN can turn an insulating oxide or halide with moments into a metal.", "The magnetic orders were compared without spin–orbit coupling, which is strong on Ru, and can change which is lowest.", "r²SCAN can give a metal moments that are too large, or that the real one lacks, and can choose the wrong order."], "caution": "Some of these results are doubtful; see the notes after them.", "values": {"sites": {"Ra": {"Vzz_1e21_V_per_m2": -4.73, "asymmetry": 0.0}, "Ca": {"Vzz_1e21_V_per_m2": -0.21, "asymmetry": 0.0, "isotope": "43Ca", "quadrupole_coupling_size_MHz": 0.203, "highest_NQR_line_MHz": 0.044}, "Ru": {"Vzz_1e21_V_per_m2": -6.38, "asymmetry": 0.0, "isotope": "101Ru", "quadrupole_coupling_size_MHz": 70.9, "highest_NQR_line_MHz": 21.3}, "O": {"Vzz_1e21_V_per_m2": 4.17, "asymmetry": 0.5, "Vzz_axis": "along ⟨100⟩ (towards a neighbouring Ru)", "isotope": "17O", "quadrupole_coupling_size_MHz": 2.58, "highest_NQR_line_MHz": 0.741}}}, "structure": {"cell": {"a": 8.439}, "sites": [["Ra", "8c", 0.25, 0.25, 0.25], ["Ca", "4a", 0, 0, 0], ["Ru", "4b", 0.5, 0.5, 0.5], ["O", "24e", 0.2721, 0, 0]], "relaxed_in": "r²SCAN", "starting_structure": "a guess, made by putting other elements into another crystal's structure, with its cell estimated from like compounds, by learned potentials and a fit to DFT's volumes"}, "ground_state": {"method": "r²SCAN", "program": "dft", "energy_above_hull_meV_per_atom": 0, "magnetic_order": "antiferromagnetic"}, "notes_on_the_results": {"notes": ["By Löwdin's projections, O's p orbital along the axis of Vzz holds 1.57 electrons, and the two across it 1.66 each on average. These counts move charge from anions to cations, so they compare only between sites with like neighbours, and to about 0.03 electron. In our tests an imbalance of under 0.2 electron followed the gradient poorly.", "At Ra, Ca and Ru, a coarser mesh of k-points may change the gradient by up to a quarter, or by 0.04 × 10²¹ V/m² where it is small.", "The remaining notes are on the crystal's structure and ground state.", "The Ru ions lie on a symmetry axis and, by a rough count from the net moment, may have their d level partly filled. Uniform strains that split it led to no clearly lower state, but no run started from a Jahn–Teller distortion that alternates from ion to ion. So r²SCAN could have missed a gap that needs such a distortion, or an order of the orbitals or charges.", "In its magnetic order, a distortion strains the crystal by up to 0.2%, which is averaged out in the structure that is given."]}, "run_times": {"this_property": ["r²SCAN single point with electric field gradients, 2 runs (20 atoms, spin-polarised): 57 s (338 k-points) and 66 s (784 k-points) on 16 vCPUs (Intel Xeon).", "r²SCAN single point (20 atoms, 432 k-points, spin-polarised): 92 s on 16 vCPUs (Intel Xeon).", "Together these used 57 vCPU-minutes."]}}